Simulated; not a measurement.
{"formula": "Ba2Au4In3Sb", "space_group": "P-4m2", "property": "optical response and colour of a metal", "method": {"name": "r²SCAN", "program": "dft", "known_error": "In our tests on 21 metals, its reflectance near 633 nm missed the measured one by 4 percentage points in the median, but by 19 to 28 in copper, TiN and AuAl₂, and in an earlier test by 38 in VN."}, "notes": ["The spectrum is that of independent particles, without local fields or spin–orbit coupling. The free electrons' damping isn't calculated, but taken as 0.1 eV. The transitions between bands are smeared by 0.1 eV, and their lifetimes, which would smooth peaks and dips, are left out.", "A reflectance is a flat surface's at normal incidence, and the colour is that of its mirror reflection in daylight. They and ε are means over polarisations. The film is free-standing and has that mean ε, and the sunlight is AM1.5G. The sphere is far smaller than the wavelength, and a value for a range is a mean over photon energy.", "r²SCAN puts the filled d bands of Au too high, so any transitions from them begin too low, in a true metal by some tenths of an eV.", "The lowest plasmon is taken as the first energy at which ε₁ rises through zero with an ε₂ under 2, or under 5 if that zero is sharp. The strongest peak of energy loss can lie far higher. Over 8 eV ε₁ often grazes zero, so the plasmon can be many eV wide, and another zero could have counted. Its energy hasn't been tested against measurement."], "values": {"unscreened_plasma_energy_of_free_electrons_eV": 3.61, "least_unscreened_plasma_energy_over_polarisations_eV": 2.12, "polarisation_of_plasmon_and_onset": "across c", "lowest_plasmon_eV": 10.08, "interband_onset_eV": null, "reflectance_percent": {"450 nm": 55, "550 nm": 62, "633 nm": 64, "650 nm": 64}, "permittivity_at_633_nm": {"ε1": -9.8, "ε2": 18}, "interband_ε2": {"0.5 eV": 79, "0.75 eV": 50, "1 eV": 34, "1.25 eV": 28, "1.5 eV": 25, "2 eV": 17, "3 eV": 7.2, "5 eV": 5.9}, "plasmonic_quality_−ε1/ε2_at_633_nm": 0.54, "colour_CIELAB": {"L*": 83, "a*": -1, "b*": 6, "C*": 6}, "sunlight_absorbed_by_an_opaque_piece_percent": 36, "daylight_through_a_10_nm_film_percent": 29, "width_of_hyperbolic_range_eV": 0.0, "absorption_of_a_small_sphere_in_water_um2_per_um3": {"400 to 700 nm": 23, "700 to 1350 nm": 5.0}, "mean_interband_ε2_from_800_to_2500_nm": 40}, "structure": {"cell": {"a": 4.961, "c": 10.824}, "sites": [["Ba", "2g", 0, 0.5, 0.2466], ["Au", "1a", 0, 0, 0], ["Au", "1b", 0.5, 0.5, 0], ["Au", "2g", 0, 0.5, 0.6321], ["In", "1c", 0.5, 0.5, 0.5], ["In", "2g", 0, 0.5, 0.8847], ["Sb", "1d", 0, 0, 0.5]], "relaxed_in": "r²SCAN", "starting_structure": "a calculated one from the Alexandria database"}, "ground_state": {"method": "r²SCAN", "program": "dft", "energy_above_hull_meV_per_atom": 89, "magnetic_order": "none"}, "notes_on_the_results": {"notes": ["The free electrons' plasma energy is 3.61 eV (4.2 across c and 2.1 along c). The plasmon is given for light polarised across c, where the crystal conducts best. With the transitions between bands, the lowest plasmon lies at 10.08 eV, where that polarisation's ε₁ rises through zero and ε₂, with the free electrons' part, is 1.2.", "For light polarised across c, the ε₂ of the transitions between bands is already over 1 at 0.3 eV, the lowest energy that is looked at, so no onset is given. A clear window, in which it stays under 1 just above the plasmon, is looked for only where the plasmon lies under 5 eV.", "At 633 nm, by axis, ε is −13 + 18i across c and −4.3 + 18i along c. Depending on the polarisation, it reflects 68% across c and 57% along c, a contrast of 11 points.", "The absorption of a small sphere of it in water has no strong, clear peak between 0.5 and 5 eV, but rises to 75 μm² per μm³ by 5 eV. The sphere's plasmon needs ε₁ near −3.5 and a small ε₂.", "From 3.24 eV to 4.16 eV, ε₁ is negative for one polarisation and positive for another, and that is the widest of several such stretches. But to count as hyperbolic it has to be larger in size than ε₂ in both, and no such range is 0.05 eV wide. Within that stretch it comes nearest at 3.92 eV, where ε is −1.8 + 5.1i across c and 2.5 + 7.7i along c."]}, "run_times": {"this_property": ["r²SCAN single point with independent-particle optics (10 atoms, 216 k-points, 162 bands, k·p interpolation between the k-points): 1.8 min on 4 vCPUs (AMD EPYC)."]}}